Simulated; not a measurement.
{"kind": "a ferroelectric domain wall's energy and its barrier to moving", "material": "BaTiO₃", "phase": "the tetragonal perovskite (P4mm), whose non-polar parent is cubic", "condition": "a bulk crystal strained across its polar axis, by −1% in both directions, with c relaxed, as in a film", "wall": "180° wall on (100)", "method": "Plane-wave PAW DFT at 0 K, with no applied field and no zero-point energy, in our DFT code, whose builds are named with the runs below. The main method is r²SCAN+rVV10, on whose forces the structures were relaxed. The periodic cell has 45 sites and two walls, and is 35 Å long. Its first two vectors are the single domain's, and its third was free, under that domain's own stress, so that the energies are enthalpies. The two domains were joined at a plane and relaxed, from 2 starts. The learned potential PET-MAD then relaxed 15 shaken or shifted copies of one wall, and found no other low form that passed our tests. The step is a climbing elastic band of 5 images, on which one wall moves by 3.93 Å to its next like place, everywhere at once. PET-MAD relaxed 2 starting paths, and DFT 1 of them, with steps that the potential proposed. All that was done again in r²SCAN and PBEsol, each from its own relaxed crystal. The values in LDA and HSE06 are single points on the main method's structures, which tend to agree better than separate relaxations would. In one test such points' barriers in the LDA and HSE06 changed by 15 mJ/m² with the cell's length, or about a fifth of a typical 180° wall's. Our DFT code's energies are on a 6×6×1 k-mesh through Γ, where the relaxations had it shifted, at a cutoff of 540 eV (510 in HSE06). Its search for lower electronic states was on for each of those points, which were closed shells, without spin. A real wall moves far more easily, by small nuclei and with the help of heat.", "numerical_checks": "In a few early wurtzites and PbTiO₃, VASP's wall energies and barriers on the same structures lay within 3% of these. In 19 walls a search three times as wide changed no energy by over 0.1%, and lowered no barrier by over 3.4 mJ/m² (7%). In short cells of 17 wurtzites and PbTiO₃ the RPA's wall energies lay 3 to 14% over r²SCAN's, and its barriers within 9%. In AgI, CuI and CuBr its energies were 25 to 290% higher, and its barriers up to 41%. In nine fluorites its energies lay within 3%, but for the Pbca wall's, which were about 10 mJ/m² (35 to 71%) lower, and its barriers were up to 54% higher. In longer cells GaN's values moved by under 1%, and the energy and barrier of PbTiO₃'s 90° wall by 1.5 and 11%.", "series": ["The 180° wall on (100), in bulk BaTiO₃ that is strained across its polar axis, changing the biaxial strain"], "lab_check": "No measured barrier or binding energy was found, nor any directly measured wall energy, so those are unchecked. The check on walls' widths was missed. In the main method PbTiO₃'s 90° wall has a width 2ξ of 3.5 Å, against 10 to 15 Å imaged at room temperature (65 to 77% less), and its energy of 70 mJ/m² is 40% above an estimate from those images (both as quoted in arXiv:cond-mat/0109257). Its 180° wall on SrTiO₃'s lattice goes from −90% to +90% in 1.4 cells, against 2 to 3 (arXiv:2209.01912). BaTiO₃'s 90° wall couldn't be compared, since its unstrained tetragonal phase is unstable at 0 K. PbTiO₃'s c/a is 1.086 in the main method and 1.167 in plain r²SCAN, against 1.064 at room temperature (2 and 10% more; doi:10.1107/S2052520616005114). Fe paired with an oxygen vacancy pins walls more than Nb does, as the hardening of PZT suggests (PMC5458888).", "wall_energy_mJ_per_m2": {"r²SCAN+rVV10": 14.2, "r²SCAN": 18.6, "PBEsol": 14.5, "LDA": 16.5, "HSE06": 16.0}, "barrier_to_one_step_mJ_per_m2": {"r²SCAN+rVV10": 59.1, "r²SCAN": 98.2, "PBEsol": 51.0, "LDA": 70.3, "HSE06": 82.2}, "agreement": "The methods agree on the sign of the wall's energy, and span 24% of the largest value. The methods agree on the sign of the barrier, and span 48% of the largest value.", "frame": "The wall lies in the xy plane, with the domain A above it and B below, and a step moves it upwards, so that B grows. From the non-polar parent, A's cations are shifted against its anions towards +x, and B's towards −x, and at a 90° wall both towards +z as well. A row is a line of atoms along x.", "in_r²SCAN+rVV10": {"single_domain": {"lattice_Å": {"a": 3.928, "c": 4.122}, "tensile_stress_GPa": {"a": -3.1, "c": 0.0}, "change_of_polarisation_as_the_wall_passes_by_Berry_phases_µC_per_cm2": 80.4}, "expansion_across_the_wall_pm": 1, "offset_of_A's_Ti_lattice_from_B's_along_x_and_y_pm": [25, 0], "width_2ξ_of_a_tanh_profile_Å": 2.2, "largest_polar_shift_along_y_in_the_wall_Å": 0.0, "rows_across_the_wall": {"columns": "element, height above the wall (Å), shift along x (Å) from the middle of its 12 or 6 oxygens", "rows": ["Ba -7.9 -0.114", "Ti -5.9 -0.190", "Ba -3.9 -0.114", "Ti -2.0 -0.180", "Ba 0.0 0.000", "Ti 2.0 0.180", "Ba 3.9 0.114", "Ti 5.9 0.190", "Ba 7.8 0.114"]}, "bonds_and_charges": {"about": "An ion's neighbours are the counter-ions within 1.27 times the mean of its three shortest bonds.", "in_a_domain": {"Ti": {"ions_by_number_of_neighbours": {"6": 1}, "shortest_mean_longest_bond_Å": [1.828, 2.001, 2.294], "least_and_most_Bader_charge": [2.3, 2.3]}, "O": {"least_and_most_Bader_charge": [-1.3, -1.27]}, "Ba": {"ions_by_number_of_neighbours": {"12": 1}, "shortest_mean_longest_bond_Å": [2.779, 2.826, 2.916], "least_and_most_Bader_charge": [1.57, 1.57]}}, "within_2.9_Å_of_the_wall": {"Ti": {"ions_by_number_of_neighbours": {"6": 2}, "shortest_mean_longest_bond_Å": [1.833, 2.001, 2.289], "least_and_most_Bader_charge": [2.3, 2.3]}, "O": {"least_and_most_Bader_charge": [-1.3, -1.27]}, "Ba": {"ions_by_number_of_neighbours": {"12": 1}, "shortest_mean_longest_bond_Å": [2.782, 2.825, 2.881], "least_and_most_Bader_charge": [1.57, 1.57]}}, "the_same_at_the_top_of_the_step": {"Ba": {"ions_by_number_of_neighbours": {"12": 2}, "shortest_mean_longest_bond_Å": [2.76, 2.824, 2.903], "least_and_most_Bader_charge": [1.57, 1.57]}, "O": {"least_and_most_Bader_charge": [-1.32, -1.28]}, "Ti": {"ions_by_number_of_neighbours": {"6": 1}, "shortest_mean_longest_bond_Å": [1.902, 1.995, 2.062], "least_and_most_Bader_charge": [2.32, 2.32]}}}, "step": {"wall's_area_in_the_cell_Å2": 16.2, "images'_energies_meV": [0, 4, 31, 59, 28, 3, 0], "share_of_the_step's_dipole_by_formal_charges": [0.0, 0.08, 0.26, 0.5, 0.75, 0.93, 1.0], "furthest_move": "Ti, by 0.25 Å"}}, "in_r²SCAN": {"lattice_Å": {"a": 3.932, "c": 4.179}, "tensile_stress_GPa": {"a": -2.8, "c": 0.0}, "change_of_polarisation_as_the_wall_passes_by_Berry_phases_µC_per_cm2": 91.2, "width_2ξ_Å": 2.2}, "in_PBEsol": {"lattice_Å": {"a": 3.916, "c": 4.103}, "tensile_stress_GPa": {"a": -3.0, "c": 0.0}, "change_of_polarisation_as_the_wall_passes_by_Berry_phases_µC_per_cm2": 80.4, "width_2ξ_Å": 2.2}, "band_edges": {"about": "On the k-mesh, with the potentials lined up in the middles of the domains.", "r²SCAN+rVV10": {"gap_of_a_single_domain_eV": 2.293, "gap_of_the_cell_with_walls_eV": 2.283, "shifts_of_its_valence_and_conduction_edges_eV": [0.0, -0.01]}, "HSE06": {"gap_of_a_single_domain_eV": 3.386, "gap_of_the_cell_with_walls_eV": 3.374, "shifts_of_its_valence_and_conduction_edges_eV": [0.0, -0.01]}}, "structure_in_r²SCAN+rVV10": {"about": "The atoms within 5.5 Å of the plane where the domains were joined, in Å.", "cell": [[4.122, 0.0, 0.0], [0.0, 3.928, 0.0], [0.0, 0.0, 35.359]], "atoms": ["Ba -0.062 0.001 -3.926", "O 2.090 1.964 -3.926", "Ti 1.927 1.965 -1.964", "O 0.094 1.964 -1.965", "O 2.096 0.000 -1.959", "Ba -0.012 0.001 0.003", "O 2.050 1.964 0.004", "Ti 2.172 1.966 1.969", "O -0.117 1.964 1.972", "O 2.003 0.000 1.967", "Ba 0.039 0.001 3.933", "O 2.009 1.964 3.934"]}, "run_times": ["r²SCAN+rVV10 relaxation of the unit cell in our DFT code, with starts or steps proposed by the learned potential PET-MAD, and its Berry phases, 2 runs (5 atoms): 31 to 33 s each on 8 vCPUs (AMD EPYC).", "r²SCAN+rVV10 relaxations and elastic bands of a clean wall in our DFT code, with starts or steps proposed by the learned potential PET-MAD (45 atoms): 716 s on 8 vCPUs (AMD EPYC).", "r²SCAN+rVV10 single points in our DFT code, with a search for lower electronic states (45 atoms): 206 s on 8 vCPUs (AMD EPYC).", "LDA single points in our DFT code, with a search for lower electronic states (45 atoms): 61 s on 8 vCPUs (AMD EPYC).", "HSE06 single points in our DFT code, with a search for lower electronic states (45 atoms): 37 s on one H200.", "r²SCAN relaxation of the unit cell in our DFT code, with starts or steps proposed by the learned potential PET-MAD, and its Berry phases, 2 runs (5 atoms): 32 to 33 s each on 8 vCPUs (AMD EPYC).", "r²SCAN relaxations and elastic bands of a clean wall in our DFT code, with starts or steps proposed by the learned potential PET-MAD (45 atoms): 859 s on 8 vCPUs (AMD EPYC).", "r²SCAN single points in our DFT code, with a search for lower electronic states (45 atoms): 210 s on 8 vCPUs (AMD EPYC).", "PBEsol relaxation of the unit cell in our DFT code, with starts or steps proposed by the learned potential PET-MAD, and its Berry phases, 2 runs (5 atoms): 27 to 43 s each on 8 vCPUs (AMD EPYC).", "PBEsol relaxations and elastic bands of a clean wall in our DFT code, with starts or steps proposed by the learned potential PET-MAD (45 atoms): 788 s on 8 vCPUs (AMD EPYC).", "PBEsol single points in our DFT code, with a search for lower electronic states (45 atoms): 56 s on 8 vCPUs (AMD EPYC)."]}